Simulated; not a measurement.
{"material": "amorphous SiO₂/largely crystalline HfO₂ with an oxide layer of 75% Ge and 25% Al", "family": "dipole layers between amorphous silica and largely crystalline hafnia", "design": {"dopant": "Ge", "codopant": "Al", "share": 25}, "added_cations_1e14_per_cm2": {"Al": 1.81, "Ge": 5.44}, "method": "Learned potentials made this structure. NEP89 quenched the two films, and PET-MAD relaxed them, and then, with every mass set to 25 u, melted the middle of the stack at 5000 K, held it at 3200 K for 4.5 ps, cooled it to 1400 K in 9 ps and then to 100 K, and relaxed it. r²SCAN at 500 eV (PAW, Γ point, dipole correction) then relaxed it for up to 12 steps, towards 0.12 eV/Å. Atoms tagged 0 stayed where the potentials put them, and those tagged 2 moved as one body. The undoped stacks' and crystalline oxides' values were calculated beforehand in the DFT code, with the same PAW files. A threshold shift is the vacuum step of a blank, which is the same stack with a layer of HfO₂, less this stack's.", "check_against_measurements": "This method missed its check: for six elements, differences between mean shifts were 0.32 V off, where 0.25 was allowed and predicting no change gives 0.44. That supports a large change's direction, and not its size. The other quantities are unchecked. Measured with Al alone, in other stacks: +40 mV for each 10¹⁴/cm² (Suarez-Segovia et al., IEEE Electron Device Letters), and +0.12 V for 0.56 nm of its oxide (Zheng et al., IEEE Transactions on Electron Devices, 2022). No measured shift was compared for Ge.", "limits": "There is no silicon channel, gate metal or fixed charge, and the layer was put at the interface by hand. The potentials have no explicit long-range electrostatics. PET-MAD's energies favour large dipoles more than r²SCAN's do, so it probably exaggerates differences between layers. The slab's free faces can set its gap. The melt's height is fixed by an assumed volume for each oxide, which the added thickness mostly repeats.", "note": "This is one small glass. Its step scatters from glass to glass by 0.6 to 1.2 V, depending on the layer, so only the mean of many is a prediction. A state's shares are as the DFT code divides it among the atoms, and another division would give other shares.", "zero_of_the_shifts": "The blank only adds HfO₂ to HfO₂, which should shift nothing, yet its vacuum step lies 0.26 ± 0.05 V from that of the stack with no layer, for an unknown cause. So the zero of these shifts is unsure by about that much, and those from the blank were mostly more negative than the measured ones.", "threshold_shift_of_all_cells_V": {"mean": 0.017, "standard_error": 0.077, "cells": 126, "mean_from_the_stack_with_no_layer": 0.277}, "r2SCAN": {"vacuum_step_hafnia_less_silica_eV": -2.388, "slab_gap_eV": 4.217, "highest_filled_state_shares": {"O": 0.96, "Si": 0.01, "Hf": 0.0, "Ge": 0.01, "Al": 0.01}, "lowest_empty_state_shares": {"O": 0.41, "Si": 0.0, "Hf": 0.58, "Ge": 0.01, "Al": 0.0}, "threshold_shift_V": 0.795, "largest_force_left_eV_per_angstrom": 0.12, "dopants": {"Al": {"effective_coordination_number": 4.37, "oxygen_bond_angstrom": 1.816, "share_of_its_oxygens_on_Si": 0.22, "share_of_its_oxygens_on_Hf": 0.56}, "Ge": {"effective_coordination_number": 3.94, "oxygen_bond_angstrom": 1.753, "share_of_its_oxygens_on_Si": 0.4, "share_of_its_oxygens_on_Hf": 0.4}}, "Si_O_Si_bridges": 42, "oxygens_on_one_Si": 12, "O_O_bonds": 0}, "structure_from_the_learned_potentials": {"cell_angstrom": [10.5, 10.5, 29.0], "elements": "O O O Si O Si O Si O O O Si Si O Si O Si O O Si O O O Si Si O O O Si Si O Si O Si O Si O Si O Si O O Si O Si O O O O Si O O O O O O O O O O Si O Si O Si O O O O O Si O O O O O Hf O Hf Hf Hf Hf O O O O Hf O O Hf O O Hf O O Hf O O Hf O O O Hf O O O O Hf O Hf Hf O O O Hf O Hf O Hf O Hf O O Hf O O O O O O O O O O Hf Hf O Hf O Hf O O Hf O O O O Ge Al O Al O O O Ge Ge O O Ge O O O O Ge O Ge O", "tags": "00010110010111000001011011011100011010101001101101001010110000110101000111112111221121212222221222112111212122122211121211122221211211212212211211111111111111111111111", "positions_angstrom": [[5.747, 2.725, 7.693], [1.735, 3.892, 5.724], [0.318, 4.396, 7.871], [6.095, 3.29, 9.151], [6.294, 5.914, 7.553], [3.735, 4.387, 10.622], [2.305, 4.446, 9.853], [0.259, 4.372, 6.243], [9.318, 0.576, 5.463], [8.523, 3.135, 12.011], [5.131, 6.697, 5.457], [9.584, 9.795, 10.953], [0.836, 4.971, 9.337], [0.696, 2.741, 11.95], [8.843, 1.992, 6.123], [10.344, 5.91, 5.84], [7.461, 5.685, 8.655], [9.013, 8.357, 6.103], [1.593, 8.544, 7.827], [6.818, 8.062, 10.58], [6.5, 4.325, 5.502], [5.671, 8.872, 9.751], [9.729, 10.148, 12.547], [5.953, 2.95, 6.104], [1.415, 8.132, 9.396], [4.802, 0.404, 11.91], [3.918, 0.04, 8.69], [10.193, 4.53, 10.41], [9.989, 3.824, 11.863], [4.221, 8.948, 9.033], [9.634, 3.344, 5.633], [9.035, 6.769, 6.305], [1.346, 0.962, 8.495], [4.572, 7.013, 12.358], [3.877, 2.93, 11.355], [6.416, 5.857, 5.924], [2.945, 8.427, 9.924], [2.049, 9.017, 6.344], [6.08, 2.077, 10.21], [10.226, 0.905, 8.526], [9.573, 4.317, 15.98], [4.352, 7.884, 7.796], [3.193, 3.701, 6.452], [0.994, 6.579, 9.345], [7.54, 2.83, 13.289], [0.735, 9.336, 5.487], [3.995, 5.698, 11.591], [9.344, 9.965, 15.534], [9.304, 1.963, 7.692], [5.169, 1.92, 11.569], [8.743, 6.346, 7.877], [9.842, 10.011, 7.799], [3.55, 8.235, 12.482], [4.4, 3.028, 5.539], [5.635, 7.522, 16.243], [3.531, 5.275, 6.933], [4.978, 4.403, 9.572], [4.84, 6.595, 13.976], [7.236, 1.981, 5.788], [2.794, 10.474, 6.452], [9.833, 9.723, 6.199], [7.792, 6.409, 5.349], [3.505, 3.455, 15.202], [6.038, 2.546, 12.78], [3.943, 6.858, 6.56], [9.673, 0.676, 10.053], [7.516, 4.09, 8.972], [0.328, 8.883, 10.356], [2.828, 7.73, 5.746], [3.059, 2.506, 7.575], [2.815, 0.906, 7.804], [8.146, 8.988, 10.786], [2.075, 5.592, 19.992], [7.825, 10.437, 18.368], [1.123, 5.714, 17.761], [3.734, 5.04, 18.271], [0.477, 5.646, 23.22], [4.261, 2.453, 17.846], [9.097, 3.97, 17.812], [4.013, 1.53, 19.532], [2.228, 8.311, 22.116], [7.476, 5.647, 23.22], [2.329, 0.37, 19.569], [0.364, 1.604, 14.451], [7.478, 6.899, 21.637], [3.844, 1.856, 15.204], [9.226, 8.31, 22.119], [5.865, 8.041, 19.955], [7.475, 4.175, 21.833], [5.723, 3.06, 22.123], [0.476, 9.426, 21.833], [9.225, 4.499, 23.648], [7.478, 0.395, 23.226], [7.474, 1.649, 21.645], [6.048, 7.553, 11.93], [0.476, 0.394, 23.227], [5.731, 9.748, 23.648], [2.226, 4.497, 23.65], [5.536, 4.034, 18.075], [5.831, 5.574, 19.476], [7.479, 9.428, 21.829], [7.059, 5.14, 17.137], [7.542, 6.767, 19.495], [5.558, 0.236, 19.464], [5.721, 1.691, 23.599], [0.373, 8.171, 17.881], [2.224, 6.939, 23.588], [0.436, 6.795, 19.488], [5.726, 6.942, 23.59], [3.975, 5.647, 23.219], [0.602, 1.685, 19.499], [3.973, 4.174, 21.83], [9.224, 9.746, 23.651], [9.228, 1.689, 23.599], [2.02, 9.343, 18.302], [9.237, 7.937, 20.052], [6.509, 5.635, 15.291], [2.224, 1.687, 23.601], [9.26, 9.391, 17.41], [5.724, 4.501, 23.645], [5.929, 9.136, 18.126], [2.67, 3.417, 13.773], [3.931, 8.348, 18.282], [2.224, 3.057, 22.125], [0.476, 6.898, 21.635], [3.976, 6.9, 21.635], [2.229, 9.745, 23.646], [0.523, 3.273, 18.258], [9.229, 6.94, 23.592], [0.102, 0.168, 18.299], [2.08, 8.084, 19.975], [0.476, 1.647, 21.643], [0.491, 6.412, 15.008], [5.7, 2.847, 19.972], [9.224, 3.059, 22.124], [3.939, 6.659, 19.533], [3.973, 1.648, 21.643], [5.729, 8.311, 22.116], [9.175, 5.491, 19.125], [3.978, 0.394, 23.226], [3.981, 9.427, 21.832], [9.186, 2.401, 19.915], [7.312, 1.493, 19.504], [0.476, 4.174, 21.833], [10.072, 4.919, 13.056], [8.088, 1.486, 14.04], [8.202, 6.556, 14.774], [1.62, 2.052, 13.267], [2.071, 4.344, 18.672], [2.281, 0.506, 12.898], [3.636, 9.957, 12.781], [7.407, 4.131, 14.244], [7.668, 7.99, 17.876], [2.611, 10.385, 16.756], [4.044, 0.329, 15.93], [4.263, 7.793, 15.217], [2.798, 7.229, 15.96], [4.876, 4.254, 15.646], [9.543, 5.459, 14.628], [2.333, 2.912, 19.923], [7.23, 6.639, 9.92], [4.087, 9.522, 14.607], [7.411, 2.82, 18.004], [1.685, 5.857, 16.106], [2.344, 4.202, 16.13], [9.536, 0.498, 14.104], [5.517, 10.446, 16.698]]}, "structure_after_r2SCAN": {"cell_angstrom": [10.5, 10.5, 29.0], "elements": "O O O Si O Si O Si O O O Si Si O Si O Si O O Si O O O Si Si O O O Si Si O Si O Si O Si O Si O Si O O Si O Si O O O O Si O O O O O O O O O O Si O Si O Si O O O O O Si O O O O O Hf O Hf Hf Hf Hf O O O O Hf O O Hf O O Hf O O Hf O O Hf O O O Hf O O O O Hf O Hf Hf O O O Hf O Hf O Hf O Hf O O Hf O O O O O O O O O O Hf Hf O Hf O Hf O O Hf O O O O Ge Al O Al O O O Ge Ge O O Ge O O O O Ge O Ge O", "tags": "00010110010111000001011011011100011010101001101101001010110000110101000111112111221121212222221222112111212122122211121211122221211211212212211211111111111111111111111", "positions_angstrom": [[5.747, 2.725, 7.693], [1.735, 3.892, 5.724], [0.318, 4.396, 7.871], [6.107, 3.283, 9.139], [6.294, 5.914, 7.553], [3.741, 4.353, 10.596], [2.311, 4.418, 9.839], [0.259, 4.372, 6.243], [9.318, 0.576, 5.463], [8.567, 3.046, 11.948], [5.131, 6.697, 5.457], [9.595, 9.788, 10.924], [0.851, 4.959, 9.318], [0.742, 2.697, 11.867], [8.843, 1.992, 6.123], [10.344, 5.91, 5.84], [7.461, 5.685, 8.655], [9.013, 8.357, 6.103], [1.593, 8.544, 7.827], [6.827, 8.07, 10.548], [6.5, 4.325, 5.502], [5.693, 8.88, 9.709], [9.747, 10.14, 12.512], [5.953, 2.95, 6.104], [1.431, 8.123, 9.39], [4.807, 0.358, 11.828], [3.918, 0.04, 8.69], [10.193, 4.488, 10.347], [10.017, 3.758, 11.777], [4.23, 8.955, 9.017], [9.634, 3.344, 5.633], [9.035, 6.769, 6.305], [1.346, 0.962, 8.495], [4.568, 6.995, 12.296], [3.899, 2.898, 11.33], [6.416, 5.857, 5.924], [2.96, 8.428, 9.92], [2.049, 9.017, 6.344], [6.102, 2.058, 10.177], [10.226, 0.905, 8.526], [9.666, 4.33, 15.832], [4.352, 7.884, 7.796], [3.193, 3.701, 6.452], [1.018, 6.566, 9.356], [7.574, 2.792, 13.224], [0.735, 9.336, 5.487], [4.001, 5.669, 11.557], [9.423, 9.945, 15.442], [9.304, 1.963, 7.692], [5.189, 1.878, 11.522], [8.743, 6.346, 7.877], [9.842, 10.011, 7.799], [3.527, 8.195, 12.456], [4.4, 3.028, 5.539], [5.73, 7.539, 16.125], [3.531, 5.275, 6.933], [4.985, 4.385, 9.558], [4.886, 6.571, 13.899], [7.236, 1.981, 5.788], [2.794, 10.474, 6.452], [9.833, 9.723, 6.199], [7.792, 6.409, 5.349], [3.612, 3.446, 15.083], [6.072, 2.468, 12.74], [3.943, 6.858, 6.56], [9.671, 0.676, 10.046], [7.516, 4.09, 8.972], [0.341, 8.879, 10.34], [2.828, 7.73, 5.746], [3.059, 2.506, 7.575], [2.815, 0.906, 7.804], [8.155, 8.986, 10.767], [2.164, 5.583, 19.813], [7.933, 10.413, 18.25], [1.208, 5.71, 17.589], [3.827, 5.036, 18.109], [0.57, 5.639, 23.024], [4.354, 2.438, 17.649], [9.168, 3.947, 17.644], [4.099, 1.527, 19.341], [2.321, 8.303, 21.919], [7.569, 5.64, 23.024], [2.422, 0.37, 19.407], [0.406, 1.619, 14.388], [7.57, 6.892, 21.44], [4.02, 1.864, 15.019], [9.319, 8.303, 21.922], [5.97, 8.036, 19.769], [7.567, 4.168, 21.636], [5.816, 3.052, 21.926], [0.568, 9.418, 21.636], [9.318, 4.492, 23.451], [7.57, 0.387, 23.03], [7.567, 1.641, 21.448], [6.032, 7.57, 11.885], [0.569, 0.386, 23.03], [5.824, 9.74, 23.451], [2.319, 4.49, 23.454], [5.621, 4.033, 17.878], [5.919, 5.574, 19.285], [7.572, 9.42, 21.633], [7.175, 5.138, 16.985], [7.638, 6.748, 19.308], [5.641, 0.243, 19.279], [5.814, 1.684, 23.402], [0.485, 8.158, 17.702], [2.317, 6.932, 23.392], [0.53, 6.778, 19.296], [5.819, 6.935, 23.394], [4.068, 5.639, 23.022], [0.696, 1.685, 19.306], [4.066, 4.166, 21.634], [9.317, 9.738, 23.454], [9.321, 1.682, 23.402], [2.114, 9.351, 18.13], [9.332, 7.944, 19.85], [6.614, 5.655, 15.144], [2.316, 1.68, 23.405], [9.36, 9.354, 17.295], [5.816, 4.494, 23.448], [6.042, 9.131, 17.952], [2.702, 3.421, 13.699], [4.031, 8.366, 18.123], [2.317, 3.049, 21.929], [0.569, 6.891, 21.439], [4.069, 6.892, 21.439], [2.322, 9.737, 23.449], [0.615, 3.266, 18.073], [9.321, 6.933, 23.396], [0.206, 0.148, 18.149], [2.175, 8.077, 19.781], [0.569, 1.639, 21.447], [0.635, 6.389, 14.816], [5.777, 2.85, 19.782], [9.317, 3.051, 21.928], [4.025, 6.656, 19.343], [4.066, 1.64, 21.447], [5.822, 8.303, 21.92], [9.265, 5.473, 18.956], [4.071, 0.387, 23.029], [4.074, 9.419, 21.636], [9.274, 2.409, 19.714], [7.392, 1.488, 19.317], [0.569, 4.166, 21.637], [10.113, 4.882, 12.931], [8.134, 1.498, 14.045], [8.314, 6.555, 14.643], [1.662, 2.047, 13.2], [2.159, 4.337, 18.478], [2.329, 0.5, 12.874], [3.653, 9.92, 12.714], [7.444, 4.136, 14.113], [7.771, 7.969, 17.697], [2.758, 10.443, 16.635], [4.187, 0.357, 15.788], [4.348, 7.801, 15.111], [2.884, 7.236, 15.856], [4.975, 4.267, 15.53], [9.658, 5.47, 14.487], [2.429, 2.916, 19.726], [7.235, 6.633, 9.924], [4.187, 9.518, 14.503], [7.484, 2.794, 17.809], [1.798, 5.842, 15.948], [2.465, 4.186, 16.04], [9.583, 0.508, 14.045], [5.666, 10.452, 16.534]]}, "run_times": ["melt and quench of 2 cells with the learned potential PET-MAD, 64 runs (167 atoms): 1,915 to 5,042 s each on 4 vCPUs (AMD EPYC, Intel Xeon).", "r²SCAN relaxation, 128 runs (167 atoms): 102 to 1,306 s each on 16 vCPUs (AMD EPYC, Intel Xeon).", "HSE06 single point, 4 runs (167 atoms): 376 to 426 s each on 16 vCPUs (AMD EPYC)."]}